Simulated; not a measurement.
{"formula": "ZnS", "space_group": "F-43m", "property": "the electronic and static permittivities, Born charges and optical vibrations at Γ", "method": {"name": "the dielectric response, starting from the crystal as relaxed in RPBE", "program": "our DFT code", "run_in": "RPBE", "as_run": ["Our DFT code calculated the response to a field and the vibrations at Γ by perturbation theory in RPBE, for the relaxed crystal. The k-mesh may be coarse for the vibrations. It wasn't refined further, since a small error in their forces would change the static permittivity by under 4%."], "by_quantity": ["birefringence: RPBE, of the electrons alone, at long wavelengths; in size", "refractive index: RPBE, of the electrons alone, at long wavelengths"], "in_general": "Perturbation theory gives the electronic permittivity and, except in most magnets, the Born charges. Where it can't take the ground state's functional, another stands in. Harmonic vibrations give the ions' part. Against measurements, r²SCAN's electronic permittivity was typically 5% off (HSE06's 2%), at worst 31% high or 66% low, and the top frequency 3%. Across 120 crystals, r²SCAN's static permittivity was typically 4% off below 20, and 21% above. Our DFT code gives the electrons' response and force constants. A repeat uses VASP. Our own scripts take slopes where runs give only forces or Berry phases, impose symmetry and sum rules, find the modes, and apply Gonze and Lee's formulas."}, "notes": ["Our DFT code calculated the response to a field and the vibrations at Γ by perturbation theory in RPBE, for the relaxed crystal. The k-mesh may be coarse for the vibrations. It wasn't refined further, since a small error in their forces would change the static permittivity by under 4%."], "values": {"electronic_permittivity": 5.8, "static_permittivity": 9.7, "refractive_index": 2.408, "birefringence": 0, "lowest_optical_vibration_at_Γ_in_cm⁻¹": 246, "highest_vibration_at_Γ_without_the_longitudinal_shift_in_cm⁻¹": 246, "highest_vibration_at_Γ_with_the_longitudinal_shift_in_cm⁻¹": 318}, "structure": {"cell": {"a": 5.511}, "sites": [["Zn", "4a", 0, 0, 0], ["S", "4c", 0.25, 0.25, 0.25]], "relaxed_in": "RPBE", "starting_structure": "a measured one from the Crystallography Open Database"}, "notes_on_the_results": {"notes": ["Electronic permittivity ε∞, with the ions held: 5.80. Well below the gap and above the vibrations, the mean gives a refractive index of 2.408.", "Born charges in e, as means over directions: Zn +2.07, S −2.07.", "Static permittivity, with the ions free and the cell held: 9.68. The ions' part comes from the vibration at 246 cm⁻¹, whose kinetic energy is 67% S and 33% Zn.", "Optical vibrations at Γ, without the longitudinal shift, in cm⁻¹: 246* (×3). Those marked * are infrared-active. With the field that a long polar wave brings, the highest frequency in any direction is 318 cm⁻¹."]}, "run_times": {"this_calculation": ["Our DFT code, RPBE DFPT Γ-point phonons, permittivity and Born charges with their ground state (2 atoms, 7×7×7 k-mesh, 8×8×8 k-mesh for the field's response in a reduced basis): 72 s on 4 vCPUs (Intel Xeon)."]}}